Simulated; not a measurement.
{"material": "amorphous Hf₅₁Al₄₉ oxynitride with 34% N", "family": "amorphous high-κ oxides", "design": {"base": "Al", "second": "Hf", "second_percent": 51, "third": null, "third_percent": 0, "fourth": null, "fourth_percent": 0, "nitrogen": 34}, "nominal_atomic_percent": {"Al": 19.6, "Hf": 20.4, "N": 20.4, "O": 39.6}, "method": "One cell of this glass, which learned potentials quenched from the melt and DFT then relaxed. One cell's values scatter about the glass's. Springs kept the hot anions from pairing. So fast a quench leaves more disorder than a real glass has, and the composition may really crystallise or unmix. VASP then calculated the cells in r²SCAN+rVV10 at one k-point, without spin. A cell counts as relaxed if no force is over 0.15 eV/Å. A learned potential proposes how the ions follow a strain or a field, and directions in which it slides are pinned. That can leave one cell's modulus a fifth too high. The moduli are Voigt's averages, an upper bound. Neighbours are counted within 1.32 times the cation's usual distance to its three nearest anions, and their means are over the cations. The mean bond length averages each kind of bond's median. The formation energy is from the elements' crystals and molecules, whose runs had their own cutoff and k-meshes, with no correction. The electrons' responses are plain r²SCAN's. The spectrum is of independent electrons on a finer mesh, with the empty bands raised by HSE06's shift. Tauc's line is fitted where α is 30,000 to 200,000 per cm, and no gap is given where it ends well below the cells' lowest transitions. The index is at 633 nm, from ε∞ in a finite field, with that spectrum's dispersion.", "check_against_measurements": {"summary": "Against measurements on dense films and bulk glasses of oxides and oxynitrides, this method's mean error, and its root-mean-square error in a change, were: density 1% low and 5% (45 cases); Young's modulus 18% low and 21% (29 cases); index 1% high and 3% (34 cases); dielectric constant κ 3% low and 37% (76 cases); Tauc gap 13% low and 23% (31 cases, and 1 with no value). Over amorphous materials of all sorts, they were 1% high and 2% for 50 bond lengths, and 1% high and 13% for 53 coordination numbers. No formation energy or thermal conductivity was compared.", "properties": {"density": {"bar": "met", "least_change_taken_as_resolved": "12%"}, "Young's modulus": {"bar": "missed, with an error in a change of 21% (23% among films), against a bar of 11% and 64% for predicting no change", "least_change_taken_as_resolved": "26%"}, "refractive index": {"bar": "missed, with an error in a change of 4.1% among films, against a bar of 3.5% and 19% for predicting no change", "least_change_taken_as_resolved": "7%"}, "dielectric constant κ": {"bar": "missed, with an error in a change of 37% (45% among films), against a bar of 15% and 90% for predicting no change", "least_change_taken_as_resolved": "57%"}, "Tauc gap": {"bar": "missed, with an error in a change of 23%, against a bar of 9% and 39% for predicting no change", "least_change_taken_as_resolved": "26%"}, "mean bond length": {"bar": "missed, with an error in a change of 2.7% among films, against a bar of 2% and 22% for predicting no change", "least_change_taken_as_resolved": "4%"}, "mean coordination number": {"bar": "missed, with an error in a change of 13% (15% among films), against a bar of 10% and 69% for predicting no change", "least_change_taken_as_resolved": "17%"}}}, "atoms_in_the_cell": {"Al": 20, "Hf": 20, "N": 20, "O": 40}, "density_g_per_cm3": 7.199, "youngs_modulus_gpa": 189.121, "mean_coordination": 5.4, "mean_bond_length_angstrom": 2.018, "formation_energy_ev_per_atom": -2.749, "static_dielectric_constant": 16.447, "refractive_index": 2.153, "tauc_gap_ev": 3.645, "bulk_modulus_gpa": 163.258, "shear_modulus_gpa": 72.353, "electronic_dielectric_constant": 4.441, "hse06_gap_between_levels_at_gamma_ev": 3.615, "failures": [], "structure_from_the_learned_potential": {"cubic_cell_side_angstrom": 10.544, "positions_angstrom": {"Al": [[7.758, 4.563, 2.184], [6.278, 7.352, 6.59], [5.286, 3.614, 1.164], [5.51, 3.004, 8.54], [7.548, 5.381, 9.805], [2.149, 4.378, 2.055], [2.455, 1.557, 3.907], [3.541, 8.263, 5.48], [0.338, 2.976, 5.444], [6.998, 4.345, 5.088], [4.584, 5.333, 6.702], [7.279, 10.136, 8.54], [4.067, 8.862, 2.262], [6.533, 8.913, 3.918], [1.898, 6.986, 3.192], [1.182, 9.864, 2.62], [6.709, 7.83, 1.19], [5.222, 2.915, 3.984], [8.713, 3.986, 7.63], [2.482, 4.746, 4.81]], "Hf": [[1.436, 6.433, 6.873], [4.918, 6.192, 4.028], [0.102, 4.572, 9.909], [9.174, 9.964, 0.392], [3.146, 4.978, 9.651], [7.973, 2.42, 10.321], [1.54, 10.324, 6.167], [2.592, 2.831, 7.417], [1.878, 7.764, 10.413], [8.709, 9.091, 6.052], [5.395, 0.763, 5.98], [3.598, 0.118, 8.707], [9.116, 7.687, 8.646], [5.497, 0.573, 1.026], [8.33, 1.466, 5.353], [5.091, 7.897, 9.414], [9.797, 7.081, 1.663], [10.25, 1.186, 8.532], [9.489, 6.299, 4.932], [10.427, 1.973, 1.983]], "N": [[10.345, 8.112, 10.468], [7.306, 0.356, 10.502], [6.225, 4.505, 3.317], [1.702, 0.867, 8.047], [9.981, 1.254, 0.057], [9.564, 3.135, 9.096], [3.435, 7.906, 3.643], [6.609, 2.539, 5.227], [1.478, 6.13, 8.988], [3.298, 6.322, 5.828], [4.516, 1.715, 7.609], [6.139, 5.741, 5.79], [7.456, 8.397, 7.499], [9.217, 9.885, 8.72], [7.004, 7.161, 10.03], [7.132, 3.844, 8.622], [4.164, 4.252, 8.118], [9.986, 7.365, 6.688], [1.363, 4.291, 6.33], [7.339, 10.296, 4.869]], "O": [[3.019, 8.75, 9.091], [8.268, 8.458, 1.708], [8.91, 5.673, 3.025], [3.774, 9.971, 6.333], [1.374, 6.231, 1.499], [6.664, 4.672, 0.719], [3.583, 4.103, 0.934], [1.901, 3.377, 3.612], [1.921, 10.303, 4.2], [1.745, 1.837, 5.61], [0.925, 6.044, 4.463], [0.742, 3.709, 1.151], [4.17, 1.508, 4.478], [3.842, 0.603, 0.032], [5.443, 8.217, 5.256], [1.866, 8.372, 6.282], [9.089, 5.438, 0.499], [5.36, 10.006, 2.87], [10.075, 0.043, 6.05], [4.162, 4.04, 5.119], [6.12, 7.42, 2.818], [2.419, 9.078, 1.449], [0.461, 8.126, 2.988], [10.064, 10.465, 2.241], [9.617, 2.5, 6.732], [8.654, 4.664, 5.801], [8.16, 7.802, 4.601], [5.225, 8.834, 0.794], [3.095, 5.453, 3.174], [3.782, 6.72, 10.497], [8.457, 2.96, 1.68], [5.692, 2.489, 10.315], [9.018, 5.614, 8.548], [5.006, 6.87, 7.755], [7.295, 0.827, 7.251], [1.729, 1.18, 2.301], [1.818, 3.47, 9.188], [5.496, 9.766, 8.692], [5.279, 2.234, 2.262], [9.825, 2.334, 4.109]]}}, "structure_relaxed_by_dft": {"cubic_cell_side_angstrom": 10.507, "positions_angstrom": {"Al": [[7.757, 4.59, 2.089], [6.262, 7.308, 6.544], [5.299, 3.656, 1.32], [5.498, 2.983, 8.577], [7.509, 5.353, 9.773], [2.138, 4.375, 2.05], [2.436, 1.559, 3.878], [3.523, 8.229, 5.455], [0.337, 2.992, 5.388], [6.987, 4.328, 4.982], [4.584, 5.279, 6.662], [7.241, 10.094, 8.543], [4.067, 8.854, 2.244], [6.573, 8.869, 3.909], [1.893, 6.973, 3.181], [1.182, 9.842, 2.59], [6.7, 7.806, 1.178], [5.147, 2.876, 4.016], [8.682, 3.968, 7.577], [2.456, 4.75, 4.809]], "Hf": [[1.432, 6.421, 6.864], [4.901, 6.201, 3.984], [0.1, 4.535, 9.828], [9.148, 9.926, 0.365], [3.16, 4.923, 9.65], [7.961, 2.38, 10.255], [1.573, 10.296, 6.135], [2.607, 2.832, 7.352], [1.889, 7.725, 10.371], [8.679, 9.109, 6.134], [5.396, 0.716, 5.975], [3.576, 0.13, 8.697], [9.041, 7.625, 8.669], [5.475, 0.6, 1.035], [8.298, 1.488, 5.299], [5.09, 7.872, 9.345], [9.766, 7.047, 1.678], [10.192, 1.155, 8.38], [9.446, 6.32, 4.935], [10.392, 1.976, 1.937]], "N": [[10.302, 8.047, 10.439], [7.267, 0.329, 10.43], [6.126, 4.448, 3.231], [1.714, 0.904, 7.997], [9.9, 1.262, 0.017], [9.561, 3.091, 9.001], [3.426, 7.893, 3.614], [6.577, 2.535, 5.2], [1.486, 6.093, 8.966], [3.302, 6.303, 5.806], [4.544, 1.697, 7.604], [6.125, 5.703, 5.714], [7.387, 8.359, 7.501], [9.185, 9.8, 8.673], [7.038, 7.166, 9.977], [7.126, 3.811, 8.618], [4.176, 4.229, 8.107], [9.932, 7.336, 6.693], [1.321, 4.304, 6.321], [7.316, 10.27, 4.881]], "O": [[3.001, 8.716, 9.035], [8.248, 8.44, 1.726], [8.816, 5.676, 3.042], [3.759, 9.914, 6.327], [1.378, 6.206, 1.514], [6.582, 4.755, 0.713], [3.584, 4.09, 0.978], [1.877, 3.376, 3.599], [1.899, 10.284, 4.166], [1.734, 1.85, 5.574], [0.912, 6.042, 4.441], [0.741, 3.71, 1.127], [4.133, 1.455, 4.511], [3.81, 0.601, 0.057], [5.425, 8.185, 5.223], [1.827, 8.34, 6.198], [9.019, 5.358, 0.536], [5.386, 9.962, 2.86], [10.077, 0.081, 6.159], [4.081, 3.957, 5.2], [6.121, 7.381, 2.802], [2.413, 9.053, 1.437], [0.452, 8.109, 2.974], [10.033, 10.439, 2.219], [9.586, 2.504, 6.66], [8.619, 4.654, 5.764], [8.122, 7.823, 4.636], [5.214, 8.789, 0.773], [3.09, 5.435, 3.188], [3.781, 6.699, 10.446], [8.384, 2.937, 1.653], [5.702, 2.504, 10.374], [9.009, 5.564, 8.537], [5.011, 6.798, 7.723], [7.353, 0.806, 7.235], [1.731, 1.191, 2.258], [1.839, 3.46, 9.14], [5.462, 9.741, 8.638], [5.185, 2.191, 2.315], [9.795, 2.337, 4.049]]}}, "run_times": ["melt and quench on the learned potential PET-MAD-S 1.6 (with VASP's single points, to correct its pressure), 6 runs (100 atoms): 6,760 to 11,207 s each on 4 vCPUs (AMD EPYC).", "r²SCAN+rVV10 relaxation in VASP, 6 runs (100 atoms): 400 to 798 s each on 16 vCPUs (AMD EPYC, Intel Xeon).", "r²SCAN response to a field in VASP, 4 runs (100 atoms): 797 to 1,443 s each on 16 vCPUs (AMD EPYC, Intel Xeon).", "r²SCAN+rVV10 force constants in VASP, 4 runs (100 atoms): 511 to 1,308 s each on 16 vCPUs (AMD EPYC, Intel Xeon).", "r²SCAN+rVV10 elastic constants in VASP, 6 runs (100 atoms): 681 to 1,191 s each on 16 vCPUs (AMD EPYC, Intel Xeon).", "HSE06 levels in VASP, 4 runs (100 atoms): 143 to 218 s each on 16 vCPUs (AMD EPYC, Intel Xeon).", "r²SCAN optical spectrum in VASP, 4 runs (100 atoms): 547 to 796 s each on 16 vCPUs (AMD EPYC)."]}